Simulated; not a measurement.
{"formula": "K2PuOs3O12", "space_group": "C2", "property": "electric field gradients and quadrupole couplings", "method": {"name": "r²SCAN", "program": "dft", "known_error": "In our tests on 74 crystals, none a known magnet or with a U, 83 quadrupole couplings lay typically 10% from the measured ones, but small ones can be far off, and in four salts with nearly degenerate d orbitals Fe's Mössbauer splittings were mostly 1.6 to 3 times too large."}, "notes": ["Spin–orbit coupling is left out, which can move the gradients at and beside Pu and Os. In our tests it moved some heavy elements' by next to nothing, and Bi's in Bi₂Se₃ by over half.", "The gradients are those of the magnetic state, whose order, uneven filling of the orbitals or slight distortion can give a site a gradient or an asymmetry that the structure's symmetry forbids.", "The remaining notes are on the crystal's structure and ground state.", "A partly filled 5f shell has several states in r²SCAN, and a calculation can end in one that is up to 0.1 eV per atom above the lowest, with another gap and another ranking of the magnetic orders. An order of the 5f electrons can distort a crystal far more here than it really does: in our tests it strained a cubic one by 3.5%.", "r²SCAN puts the filled 5f levels of plutonium too high and the empty ones too low, which can close a gap.", "Without a U, r²SCAN can turn an insulating oxide or halide with moments into a metal.", "The magnetic orders were compared without spin–orbit coupling, which is strong on Os, and can change which is lowest.", "r²SCAN can give a metal moments that are too large, or that the real one lacks, and can choose the wrong order."], "caution": "Some of these results are doubtful; see the notes after them.", "values": {"sites": null}, "structure": {"cell": {"a": 12.459, "b": 7.228, "c": 7.381, "beta": 124.35}, "sites": [["K", "4c", 0.1343, 0, 0.869], ["Pu", "2a", 0, 0.5673, 0], ["Os", "2b", 0, 0.5723, 0.5], ["Os", "4c", 0.2493, 0.8206, 0.4996], ["O", "4c", 0.0825, 0.5754, 0.8108], ["O", "4c", 0.1105, 0.7725, 0.5313], ["O", "4c", 0.1159, 0.3908, 0.5296], ["O", "4c", 0.1347, 0.7843, 0.189], ["O", "4c", 0.1382, 0.357, 0.1902], ["O", "4c", 0.1975, 0.0726, 0.4642]], "relaxed_in": "r²SCAN", "starting_structure": "a calculated one from the Alexandria database"}, "ground_state": {"method": "r²SCAN", "program": "dft", "energy_above_hull_meV_per_atom": 66, "magnetic_order": "antiferromagnetic", "kind_of_order_is_decided_in_this_method": false}, "notes_on_the_results": {"notes": ["The gradients are for atoms at rest. Vzz is the tensor's principal value of largest size, in 10²¹ V/m², and η its asymmetry. C_Q is the size of eQVzz/h, for ¹⁸⁹Os, which has spin 3/2 and Q = +860 mb (Stone, IAEA, INDC(NDS)-0833, 2021). A site's number counts its element's sites in the structure's order. None is given as a value, since a gradient at Os didn't settle.", "The gradient at Os1 didn't settle, since its Vzz of about −12.73 changes by 5.30 on a coarser mesh of k-points.", "The gradient at Os2 didn't settle, since its Vzz of about −12.98 changes by 4.15 on a coarser mesh of k-points.", "Vzz at other sites: K +0.90 (with η = 0.92, so of unsure sign), Pu +22.2 to +28.9, O1 +4.47 to +4.78, O2 +7.40, O3 +5.69, O4 +4.59 to +4.79, O5 +4.71 to +4.92, O6 +6.70. Vzz at Pu is unsure, since the f shell may be partly filled, and this calculation can't be relied on for which of its orbitals are filled.", "At another element's site that isn't called unsure, a coarser mesh of k-points may change the gradient by up to a quarter, or by 0.04 × 10²¹ V/m² where it is small.", "The remaining notes are on the crystal's structure and ground state.", "The crystal's relaxation began in space group R-3m with 18 atoms in the primitive cell, and didn't keep that symmetry.", "The ground state's moments on plutonium are the spins alone, without the orbital moments that spin–orbit coupling brings. The real moments on plutonium, and their order, may be quite different, or they may vanish.", "The magnetic order is undecided, since the orders that were compared may have ended in different structures or states.", "Against the structure on which the magnetic orders were first compared, the lowest one's relaxation shifts atoms by up to 0.50 Å."]}, "run_times": {"this_property": ["r²SCAN single point with electric field gradients, 2 runs (36 atoms, spin-polarised, 800 eV cutoff): 13 min (96 k-points) and 39 min (200 k-points) on 16 vCPUs (Intel Xeon)."]}}